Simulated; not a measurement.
{"formula": "Ce2O3", "space_group": "P-3m1", "property": "relaxed structure and ground state", "method": {"name": "r²SCAN+D4", "program": "dft", "in_general": "The crystal is relaxed with density functional theory in a plane-wave PAW code, using r²SCAN+D4, with spin. That is r²SCAN, a meta-GGA functional, with the D4 correction for dispersion forces. DFT starts from a learned potential's guess (PET-MAD or PET-OMat) where that lies near the starting structure, and from the starting structure too where the guess goes far. A few collinear magnetic orders are tried wherever a moment survives, and the relaxation keeps the starting symmetry unless such an order lowers it. All this is at 0 K, for perfectly ordered crystals, without zero-point energy, spin–orbit coupling or a Hubbard U. D4 adds an attraction between pairs of atoms, whose strength goes by their elements, their numbers of neighbours and their estimated charges, and a term for triples. For many elements the pairs' strength can change abruptly with the number of neighbours, which put steps of up to 40 meV per atom in the energies of their measured crystals as we scaled the cells. Such steps turned up with Be, Na, Mg, K, Ca, Cr, Mn, Fe, Co, Ni, Rb, Sr, Tc, Ru, Pd, In, Sn, Cs, Ba, Eu, Re, Os, Tl and Pb, though seldom with some of them. Smaller ones, of up to about 7 meV per atom, also turned up with some of the other elements, most often Mo and W.", "caveats": ["A structure of 1926 has it in P321. This is the accepted one, in P-3m1."]}, "notes": ["r²SCAN leaves the 4f electron of trivalent Ce at the Fermi level, which can make an insulator a metal. A partly filled 4f shell has several states in r²SCAN, and a calculation can end in one that is up to 0.1 eV per atom above the lowest."], "caution": "Some of these results are doubtful; see the notes after them.", "values": {"volume_Å3_per_atom": 15.63, "density_g_per_cm3": 6.97, "formation_energy_eV_per_atom": -3.674, "band_gap_eV": 0.5, "least_direct_gap_eV": 0.5, "magnetic_order": "antiferromagnetic", "net_spin_moment_μB_per_formula_unit": 0.0, "largest_atomic_spin_moment_μB": 0.9}, "structure": {"cell": {"a": 3.864, "c": 6.043}, "sites": [["Ce", "2d", "1/3", "2/3", 0.2454], ["O", "1a", 0, 0, 0], ["O", "2d", "1/3", "2/3", 0.6456]], "relaxed_in": "r²SCAN+D4", "starting_structure": "a calculated one from the Materials Project", "before_relaxation": {"space_group": "P-3m1", "cell": {"a": 3.871, "c": 5.896}, "sites": [["Ce", "2d", "1/3", "2/3", 0.2387], ["O", "1a", 0, 0, 0], ["O", "2d", "1/3", "2/3", 0.6489]]}}, "notes_on_the_results": {"notes": ["Relaxed Ce₂O₃: space group P-3m1, 5 atoms in the primitive cell, 15.63 Å³ per atom, 6.97 g/cm³", "Neighbours: Ce has 7 O (3 at 2.33, 1 at 2.42 and 3 at 2.68 Å). O1 has 6 Ce at 2.68 Å. O2 has 4 Ce (3 at 2.33 and 1 at 2.42 Å). The shortest Ce–Ce distance is 3.71 Å.", "Formation energy: −3.674 eV per atom, from fcc Ce (space group Fm-3m) and O₂ molecules.", "Magnetism: undecided, since the lowest states are too close to rank with confidence. One has a net moment of 2.0 μB per formula unit, and the results here are for another, which is antiferromagnetic, with no net moment. Spins are opposed in 2/3 of the Ce–Ce pairs at 3.71 Å and in 2/3 at 3.80 Å. The pairs that O bridges at over 140° are Ce–O–Ce at 5.36 Å (180°), 1/3 opposed. The moments within atomic spheres, whose radii are about 0.4 of each atom's shortest bond and so grow with it, are Ce ±0.90 μB.", "This is the lowest state found from 15 collinear starts. On the structure to which parallel spins first relaxed, rougher runs with fewer k-points give the states these energies in meV per Ce, by the share of Ce–Ce pairs that are opposed: 1/3 at 3.58 Å, 1/3 at 3.80 Å and 2/3 at 5.27 Å, −107; this order (2/3 at 3.58 Å, 2/3 at 3.80 Å and 1/3 at 5.27 Å), −106; 2/3 at 3.58 Å, 2/3 at 3.80 Å and none at 5.27 Å, −106; 1/3 at 3.58 Å, 1/3 at 3.80 Å and all at 5.27 Å, −76; parallel, 0. With each relaxed and with the full k-points, this state lies 0.6 meV per Ce below parallel spins. The order that is lowest in the list ends 1.3 meV per Ce above this one. The list leaves out further states, from −75 up. In the list, the state at 0 is a metal.", "Parallel spins gain 127 meV per Ce on leaving the crystal's symmetry, under which the electrons share a degenerate level's orbitals equally. That comes from filling some of those orbitals rather than others, together with the distortion, and mostly from the filling if the atoms hardly move. The comparison of the orders allows for it.", "Spin–orbit coupling, which is left out here, splits an f shell's levels by itself, so the real crystal may have no such gain and no such distortion.", "The list is from before parallel spins gained 127 meV per Ce, so its differences hold much of that gain, and aren't couplings of the spins.", "Band gap (r²SCAN+D4): 0.50 eV, direct. That is in the zone of the magnetic cell, which is 4 times as large as the crystal's primitive cell and folds its bands."]}, "run_times": {"this_calculation": ["r²SCAN+D4 single point, 16 runs: from 3 s (5 atoms, 288 k-points, light settings) to 3.0 min (5 atoms, 240 k-points, spin-polarised, light settings) on 4 vCPUs, summing to 13 min.", "r²SCAN+D4 single point, 5 runs (spin-polarised): from 89 s (20 atoms, 72 k-points, light settings) to 15 min (20 atoms, 252 k-points) on 16 vCPUs, summing to 31 min.", "r²SCAN+D4 relaxation, 6 runs (spin-polarised): from 83 s (5 atoms, 600 k-points, 8 steps) to 17 min (20 atoms, 72 k-points, 8 steps) on 16 vCPUs, summing to 47 min.", "r²SCAN+D4 relaxation (10 atoms, 504 k-points, spin-polarised, 9 steps): 8.6 min on 32 vCPUs (Intel Xeon).", "r²SCAN+D4 relaxation, with its SCF unconverged, 6 runs (spin-polarised): from 29 s (5 atoms, 480 k-points) to 2.2 min (10 atoms, 504 k-points) on 16 vCPUs, summing to 8.2 min.", "r²SCAN+D4 single point with band energies, 2 runs (20 atoms, 252 k-points, spin-polarised): 7.0 min (bands at 147 k-points) and 13 min (bands at 5 k-points) on 16 vCPUs.", "Together these used 34 vCPU-hours."]}}